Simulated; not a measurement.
{"formula": "LuCuO3", "space_group": "Pnma", "property": "shifts of the vibrations at Γ with pressure", "method": {"name": "harmonic modes at Γ, from force constants by perturbation theory in r²SCAN, in cells with 2% less and more volume, with the shape and atoms relaxed", "program": "The DFT code, with our own scripts for the modes and their slopes", "known_error": "In our tests on 14 insulators without moments, half of 62 measured slopes, all under 10 cm⁻¹ per GPa, were met within 0.4, and nine in ten within 1.1."}, "notes": ["A Grüneisen parameter is −d ln ν/d ln V, and a slope is that times the frequency over the bulk modulus, both at zero pressure and 0 K.", "In our tests, two codes' Grüneisen parameters differed by up to 0.15 for lines above 170 cm⁻¹, and mostly by up to 0.4 for those from 90 to 150, and none under 90 was compared. For a line near 90 cm⁻¹ that pressure softens fast, they were −5.9 and −4.4.", "Polar modes are taken at their transverse frequencies."], "caution": "The crystal's structure or ground state is in some doubt; see the notes after the results.", "values": {"highest_mode_slope_cm-1_per_GPa": 5.1, "highest_mode_gruneisen_parameter": 1.12, "least_gruneisen_parameter_of_modes_from_50_cm-1": -0.28, "modes": [{"frequency_cm-1": 78, "symmetry": "Au", "allowed_in": "neither Raman nor infrared", "gruneisen_parameter": 2.0, "slope_cm-1_per_GPa": 1.1, "kinetic_energy_and_motion": "Lu 78%, Cu 19%"}, {"frequency_cm-1": 80, "symmetry": "B3u", "allowed_in": "infrared", "gruneisen_parameter": 4.6, "slope_cm-1_per_GPa": 2.6, "kinetic_energy_and_motion": "Lu 71%, Cu 22%"}, {"frequency_cm-1": 104, "symmetry": "Ag", "allowed_in": "Raman", "gruneisen_parameter": 2.2, "slope_cm-1_per_GPa": 1.6, "kinetic_energy_and_motion": "Lu 97%"}, {"frequency_cm-1": 108, "symmetry": "B2g", "allowed_in": "Raman", "gruneisen_parameter": 1.3, "slope_cm-1_per_GPa": 1.0, "kinetic_energy_and_motion": "Lu 99%"}, {"frequency_cm-1": 116, "symmetry": "B1u", "allowed_in": "infrared", "gruneisen_parameter": 1.5, "slope_cm-1_per_GPa": 1.2, "kinetic_energy_and_motion": "Lu 73%, Cu 22%"}, {"frequency_cm-1": 133, "symmetry": "Ag", "allowed_in": "Raman", "gruneisen_parameter": 1.2, "slope_cm-1_per_GPa": 1.1, "kinetic_energy_and_motion": "Lu 98%"}, {"frequency_cm-1": 139, "symmetry": "B3g", "allowed_in": "Raman", "gruneisen_parameter": 1.2, "slope_cm-1_per_GPa": 1.1, "kinetic_energy_and_motion": "Lu 100%"}, {"frequency_cm-1": 156, "symmetry": "Au", "allowed_in": "neither Raman nor infrared", "gruneisen_parameter": 1.6, "slope_cm-1_per_GPa": 1.8, "kinetic_energy_and_motion": "Cu 64%, O 33%"}, {"frequency_cm-1": 160, "symmetry": "B2u", "allowed_in": "infrared", "gruneisen_parameter": 1.8, "slope_cm-1_per_GPa": 2.0, "kinetic_energy_and_motion": "Cu 49%, Lu 35%, O 16%"}, {"frequency_cm-1": 161, "symmetry": "B1g", "allowed_in": "Raman", "gruneisen_parameter": 0.6, "slope_cm-1_per_GPa": 0.7, "kinetic_energy_and_motion": "Lu 98%"}, {"frequency_cm-1": 162, "symmetry": "B2g", "allowed_in": "Raman", "gruneisen_parameter": 1.1, "slope_cm-1_per_GPa": 1.3, "kinetic_energy_and_motion": "Lu 99%"}, {"frequency_cm-1": 168, "symmetry": "B1u", "allowed_in": "infrared", "gruneisen_parameter": 2.7, "slope_cm-1_per_GPa": 3.2, "kinetic_energy_and_motion": "Cu 51%, Lu 34%, O 15%"}, {"frequency_cm-1": 175, "symmetry": "B2u", "allowed_in": "infrared", "gruneisen_parameter": 1.54, "slope_cm-1_per_GPa": 1.9, "kinetic_energy_and_motion": "Cu 77%, O 22%"}, {"frequency_cm-1": 180, "symmetry": "Au", "allowed_in": "neither Raman nor infrared", "gruneisen_parameter": 1.88, "slope_cm-1_per_GPa": 2.4, "kinetic_energy_and_motion": "Cu 70%, O 15%"}, {"frequency_cm-1": 187, "symmetry": "B1u", "allowed_in": "infrared", "gruneisen_parameter": 1.2, "slope_cm-1_per_GPa": 1.6, "kinetic_energy_and_motion": "Cu 60%, Lu 20%, O 20%"}, {"frequency_cm-1": 188, "symmetry": "B3u", "allowed_in": "infrared", "gruneisen_parameter": 1.08, "slope_cm-1_per_GPa": 1.4, "kinetic_energy_and_motion": "Cu 59%, Lu 37%"}, {"frequency_cm-1": 209, "symmetry": "Au", "allowed_in": "neither Raman nor infrared", "gruneisen_parameter": 1.3, "slope_cm-1_per_GPa": 1.9, "kinetic_energy_and_motion": "Cu 67%, O 31%"}, {"frequency_cm-1": 226, "symmetry": "B3u", "allowed_in": "infrared", "gruneisen_parameter": 1.63, "slope_cm-1_per_GPa": 2.6, "kinetic_energy_and_motion": "Cu 51%, O 26%, Lu 23%"}, {"frequency_cm-1": 240, "symmetry": "B2u", "allowed_in": "infrared", "gruneisen_parameter": 1.17, "slope_cm-1_per_GPa": 2.0, "kinetic_energy_and_motion": "Cu 67%, O 33%"}, {"frequency_cm-1": 275, "symmetry": "B3u", "allowed_in": "infrared", "gruneisen_parameter": 0.55, "slope_cm-1_per_GPa": 1.1, "kinetic_energy_and_motion": "Cu 61%, O 33%"}, {"frequency_cm-1": 291, "symmetry": "B1u", "allowed_in": "infrared", "gruneisen_parameter": 0.79, "slope_cm-1_per_GPa": 1.6, "kinetic_energy_and_motion": "Cu 59%, O 33%"}, {"frequency_cm-1": 312, "symmetry": "B1g", "allowed_in": "Raman", "gruneisen_parameter": 1.84, "slope_cm-1_per_GPa": 4.0, "kinetic_energy_and_motion": "O 100%"}, {"frequency_cm-1": 321, "symmetry": "B2u", "allowed_in": "infrared", "gruneisen_parameter": 1.67, "slope_cm-1_per_GPa": 3.7, "kinetic_energy_and_motion": "O 79%, Cu 19%"}, {"frequency_cm-1": 331, "symmetry": "Ag", "allowed_in": "Raman", "gruneisen_parameter": 0.45, "slope_cm-1_per_GPa": 1.0, "kinetic_energy_and_motion": "O 98%"}, {"frequency_cm-1": 333, "symmetry": "Ag", "allowed_in": "Raman", "gruneisen_parameter": 1.47, "slope_cm-1_per_GPa": 3.4, "kinetic_energy_and_motion": "O 100%"}, {"frequency_cm-1": 334, "symmetry": "B3u", "allowed_in": "infrared", "gruneisen_parameter": 1.6, "slope_cm-1_per_GPa": 3.7, "kinetic_energy_and_motion": "O 89%"}, {"frequency_cm-1": 337, "symmetry": "B1g", "allowed_in": "Raman", "gruneisen_parameter": 1.15, "slope_cm-1_per_GPa": 2.7, "kinetic_energy_and_motion": "O 98%"}, {"frequency_cm-1": 337, "symmetry": "B3g", "allowed_in": "Raman", "gruneisen_parameter": 1.46, "slope_cm-1_per_GPa": 3.4, "kinetic_energy_and_motion": "O 100%"}, {"frequency_cm-1": 344, "symmetry": "B1u", "allowed_in": "infrared", "gruneisen_parameter": 1.34, "slope_cm-1_per_GPa": 3.2, "kinetic_energy_and_motion": "O 92%"}, {"frequency_cm-1": 347, "symmetry": "B2g", "allowed_in": "Raman", "gruneisen_parameter": 0.22, "slope_cm-1_per_GPa": 0.5, "kinetic_energy_and_motion": "O 99%"}, {"frequency_cm-1": 364, "symmetry": "Au", "allowed_in": "neither Raman nor infrared", "gruneisen_parameter": 1.09, "slope_cm-1_per_GPa": 2.8, "kinetic_energy_and_motion": "O 76%, Cu 24%"}, {"frequency_cm-1": 373, "symmetry": "B3g", "allowed_in": "Raman", "gruneisen_parameter": 1.58, "slope_cm-1_per_GPa": 4.1, "kinetic_energy_and_motion": "O 100%"}, {"frequency_cm-1": 377, "symmetry": "B2g", "allowed_in": "Raman", "gruneisen_parameter": 1.28, "slope_cm-1_per_GPa": 3.4, "kinetic_energy_and_motion": "O 99%"}, {"frequency_cm-1": 385, "symmetry": "Au", "allowed_in": "neither Raman nor infrared", "gruneisen_parameter": 0.77, "slope_cm-1_per_GPa": 2.1, "kinetic_energy_and_motion": "O 92%"}, {"frequency_cm-1": 388, "symmetry": "Ag", "allowed_in": "Raman", "gruneisen_parameter": 1.24, "slope_cm-1_per_GPa": 3.4, "kinetic_energy_and_motion": "O 97%"}, {"frequency_cm-1": 399, "symmetry": "B2u", "allowed_in": "infrared", "gruneisen_parameter": 0.69, "slope_cm-1_per_GPa": 1.9, "kinetic_energy_and_motion": "O 78%, Cu 21%"}, {"frequency_cm-1": 419, "symmetry": "B3u", "allowed_in": "infrared", "gruneisen_parameter": 0.14, "slope_cm-1_per_GPa": 0.4, "kinetic_energy_and_motion": "O 73%, Cu 26%"}, {"frequency_cm-1": 421, "symmetry": "B2g", "allowed_in": "Raman", "gruneisen_parameter": 1.57, "slope_cm-1_per_GPa": 4.6, "kinetic_energy_and_motion": "O 100%"}, {"frequency_cm-1": 443, "symmetry": "B1u", "allowed_in": "infrared", "gruneisen_parameter": 0.44, "slope_cm-1_per_GPa": 1.4, "kinetic_energy_and_motion": "O 60%, Cu 40%"}, {"frequency_cm-1": 489, "symmetry": "B1g", "allowed_in": "Raman", "gruneisen_parameter": -0.14, "slope_cm-1_per_GPa": -0.5, "kinetic_energy_and_motion": "O 100%; stretches Cu–O"}, {"frequency_cm-1": 508, "symmetry": "B3g", "allowed_in": "Raman", "gruneisen_parameter": 0.33, "slope_cm-1_per_GPa": 1.2, "kinetic_energy_and_motion": "O 100%; stretches Cu–O"}, {"frequency_cm-1": 512, "symmetry": "Ag", "allowed_in": "Raman", "gruneisen_parameter": -0.28, "slope_cm-1_per_GPa": -1.0, "kinetic_energy_and_motion": "O 100%; stretches Cu–O"}, {"frequency_cm-1": 516, "symmetry": "B3u", "allowed_in": "infrared", "gruneisen_parameter": 0.86, "slope_cm-1_per_GPa": 3.1, "kinetic_energy_and_motion": "O 96%"}, {"frequency_cm-1": 516, "symmetry": "B1u", "allowed_in": "infrared", "gruneisen_parameter": 0.44, "slope_cm-1_per_GPa": 1.6, "kinetic_energy_and_motion": "O 96%"}, {"frequency_cm-1": 536, "symmetry": "Ag", "allowed_in": "Raman", "gruneisen_parameter": 0.81, "slope_cm-1_per_GPa": 3.0, "kinetic_energy_and_motion": "O 100%"}, {"frequency_cm-1": 549, "symmetry": "B2g", "allowed_in": "Raman", "gruneisen_parameter": 0.56, "slope_cm-1_per_GPa": 2.1, "kinetic_energy_and_motion": "O 99%"}, {"frequency_cm-1": 557, "symmetry": "B1u", "allowed_in": "infrared", "gruneisen_parameter": 0.8, "slope_cm-1_per_GPa": 3.1, "kinetic_energy_and_motion": "O 89%"}, {"frequency_cm-1": 558, "symmetry": "B3u", "allowed_in": "infrared", "gruneisen_parameter": 0.71, "slope_cm-1_per_GPa": 2.8, "kinetic_energy_and_motion": "O 80%, Cu 20%"}, {"frequency_cm-1": 588, "symmetry": "B2g", "allowed_in": "Raman", "gruneisen_parameter": 0.47, "slope_cm-1_per_GPa": 1.9, "kinetic_energy_and_motion": "O 100%"}, {"frequency_cm-1": 598, "symmetry": "B2u", "allowed_in": "infrared", "gruneisen_parameter": 0.51, "slope_cm-1_per_GPa": 2.1, "kinetic_energy_and_motion": "O 72%, Cu 28%; stretches Cu–O"}, {"frequency_cm-1": 602, "symmetry": "Au", "allowed_in": "neither Raman nor infrared", "gruneisen_parameter": 0.41, "slope_cm-1_per_GPa": 1.7, "kinetic_energy_and_motion": "O 66%, Cu 34%; stretches Cu–O"}, {"frequency_cm-1": 605, "symmetry": "B1g", "allowed_in": "Raman", "gruneisen_parameter": 0.86, "slope_cm-1_per_GPa": 3.6, "kinetic_energy_and_motion": "O 100%; stretches Cu–O"}, {"frequency_cm-1": 617, "symmetry": "B3g", "allowed_in": "Raman", "gruneisen_parameter": 0.65, "slope_cm-1_per_GPa": 2.8, "kinetic_energy_and_motion": "O 100%; stretches Cu–O"}, {"frequency_cm-1": 621, "symmetry": "B1u", "allowed_in": "infrared", "gruneisen_parameter": 0.36, "slope_cm-1_per_GPa": 1.6, "kinetic_energy_and_motion": "O 73%, Cu 27%; stretches Cu–O"}, {"frequency_cm-1": 627, "symmetry": "B3u", "allowed_in": "infrared", "gruneisen_parameter": 0.38, "slope_cm-1_per_GPa": 1.6, "kinetic_energy_and_motion": "O 74%, Cu 26%; stretches Cu–O"}, {"frequency_cm-1": 642, "symmetry": "Au", "allowed_in": "neither Raman nor infrared", "gruneisen_parameter": 1.1, "slope_cm-1_per_GPa": 4.9, "kinetic_energy_and_motion": "O 85%; stretches Cu–O"}, {"frequency_cm-1": 649, "symmetry": "B2u", "allowed_in": "infrared", "gruneisen_parameter": 1.12, "slope_cm-1_per_GPa": 5.1, "kinetic_energy_and_motion": "O 83%, Cu 17%; stretches Cu–O"}], "bulk_modulus_GPa": 143, "percent_change_of_axes_for_1_percent_of_volume": {"a": 0.59, "b": 0.03, "c": 0.38}}, "structure": {"cell": {"a": 6.124, "b": 6.878, "c": 5.133}, "sites": [["Lu", "4c", 0.1036, 0.25, 0.4763], ["Cu", "4a", 0, 0, 0], ["O", "4c", 0.4499, 0.25, 0.6274], ["O", "8d", 0.1544, 0.5522, 0.7026]], "relaxed_in": "r²SCAN", "starting_structure": "a calculated one from the Open Quantum Materials Database"}, "ground_state": {"method": "r²SCAN", "program": "dft", "energy_above_hull_meV_per_atom": 47, "magnetic_order": "none"}, "notes_on_the_results": {"notes": ["A separate calculation of its harmonic spectrum, by frozen waves, found no imaginary mode at its own wavevectors.", "The remaining notes are on the crystal's structure and ground state.", "Learned potentials relaxed some other structures of this formula and put them higher, and DFT didn't calculate them, so one may still be lower.", "In r²SCAN, a gap as narrow as this crystal's is often half the real one, or less."]}, "run_times": {"this_property": ["r²SCAN relaxation in a fixed cell, 6 runs (20 atoms, 180 k-points): from 12 s (1 step) to 25 s (4 steps) on 16 vCPUs (AMD EPYC), summing to 1.9 min.", "r²SCAN DFPT Γ-point phonons with their ground state, 3 runs (20 atoms, 180 k-points): 79 s to 2.6 min each on 16 vCPUs, summing to 5.4 min.", "Together these used 2.0 vCPU-hours."]}}